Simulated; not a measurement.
{"defect": "Cl in place of O", "place": "9.6 Å from the electrode's outer plane at interface 1, in the monoclinic HfO₂", "stack": "monoclinic HfO₂(010) between TiN(001) electrodes with 7.5 more O per nm²", "series": ["Cl in place of O, in a stack of monoclinic HfO₂(010) between TiN(001) electrodes with 7.5 more O per nm², by its depth", "Impurities in place of O in the middle of the oxide, in a stack of monoclinic HfO₂(010) between TiN(001) electrodes with 7.5 more O per nm², by the element", "Cl in place of O in the middle of the oxide, for monoclinic HfO₂ between electrodes, by the electrode"], "model": "The clean cell has 304 atoms and an area of 107 Å², with sides of 10.6 and 10.7 Å. It repeats the electrode and the oxide with no vacuum, so it's a shorted capacitor with two interfaces, whose outer planes of metal are 21.9 Å apart. The electrode is 5 atomic planes of rock-salt TiN(001). It's strained by +2.5% and −3.0% in the plane, to fit the oxide, which has r²SCAN's lattice. The oxide has 8 O atoms beyond its formula for each interface. From interface 1 to 2, its planes of 8 cations have 16, 16, 16, 16, 16, 16, 16 and 16 O atoms before, between and after them. The learned potential PET-MAD annealed its faces from 2200 K, with springs that kept the electrode whole and the layers from mixing. r²SCAN took the lowest of 3 such stacks, tried 14 local disturbances on it (none of the last round lowered it by over 0.06 eV), and relaxed its atoms and period. It is one model, and a real interface has many structures.", "method": "Plane-wave PAW DFT, with waves that fade out about a cutoff of 510 eV and end at 561, a shifted 2×2×1 k-mesh and 0.2 eV of Gaussian smearing, extrapolated to none. The meta-GGA r²SCAN and the screened hybrid HSE06 each relaxed all the atoms, and the meta-GGA LAK is a single point on r²SCAN's structures. Each functional's last run had a search for lower electronic states, and a free spin unless a note says otherwise. A hybrid gives the oxide the widest gap of these, and is the least suited to the metal. The learned potential PET-MAD relaxed 14 starts at this site. r²SCAN relaxed 3 of the resulting forms, and then the lowest with its ions moved as for a higher and a lower charge. HSE06 began from r²SCAN's lowest, from any near rival of another charge, and with those moves if a level lay near the Fermi level. Before r²SCAN's lowest form was chosen, another learned potential relaxed 64 distortions of the best so far, and r²SCAN relaxed 2 of the new forms that it gave. The lattice is the clean stack's. Every formation energy includes r²SCAN's step to a 4×4×1 mesh, which is −0.04 eV. The oxide's band edges are its bulk's in the same functional, lined up by the potential at its inner atoms. The cell is neutral, so any charge on the defect comes from the electrodes, whose Fermi level sets it. Every value is for this cell's 9.4 × 10¹³ defects per cm², with no correction to a lone defect. Inside the oxide that density favours smaller charges, lowers a positive defect's levels and raises a negative one's. No value has vibrations or temperature.", "known_errors": "Against 10 measured barriers for electrons, in stacks with stoichiometric interfaces, HSE06 was 1.34 eV off on average (42% of their size), mostly too low. That failed our check, as it did no better between like cases than predicting no change. Against 8 measured barriers for electrons, in stacks with oxidised interfaces, HSE06 was 0.80 eV off on average (25% of their size), mostly too low. That failed our check, as it did no better between like cases than predicting no change. A defect's shift of the barrier had the measured sign in 9 of 9 cases in HSE06, as a median over sites, though 7 of those medians were under 0.1 eV. No formation energy or size of a shift was checked. Where this model's barriers differ from a real gate's, a defect inside the oxide can take another charge there, and its energy differs by about its charge times that. In r²SCAN, doubling the cell's area (at one k-point) lowered the formation energies of charged defects inside the oxide by 0.07 to 0.21 eV in HfO₂ (four cases, averaging 3.5% of their mean size) and by 0.4 to 0.5 eV in SiO₂ (three, 23%). It moved two in amorphous Al₂O₃ by −0.1 and +0.7 eV, the second of which had rebuilt the small cell's glass, and two at an interface by up to 0.06 eV. A harder search, from other random starts, agreed within 0.02 eV in 22 of 23 sampled cases, and lowered one O vacancy in a glass by 1.4 eV (23%). Both used only PET-MAD. Further starts from another learned potential lowered 5 of 50 cases by over 0.1 eV, by a median of 0.4 eV (19%) and up to 4.8, and the method says whether this case had those. No search annealed, so a lower form can still be missed, above all in a glass.", "conventions": "A formation energy exchanges atoms with Cl₂ molecules and O₂ molecules. Edges and peaks count from the Fermi level, and the near atoms' places from the defect, with z rising through the oxide from interface 1 to 2. The barrier runs from the Fermi level to the oxide's conduction edge, and HSE06's is for its own relaxed stack. The bands' shift fades towards a far electrode because the two are shorted. A peak is one in the density of Kohn–Sham states on the oxide's atoms near the defect, between −5 and +2.8 eV, and isn't a charge transition level. An orbital of both spins that lay wholly on those atoms would count as two states. The defect's charge state counts from the clean site, and is inferred from the count of electrons, the spin and the electrode's gain of Bader electrons, where those agree. Other charge states are given if they were found within 0.7 eV in r²SCAN, or 0.35 in HSE06. The electrode's gain is a tenth to four fifths of the charge, since the oxide's polarisation offsets part of it, and its outer layer can take part.", "the_site_in_the_clean_stack_in_r²SCAN": [{"atom": "O197", "bonds_angstrom": ["Hf 2.02", "Hf 2.06", "Hf 2.14"], "bader_charge": -1.34}], "formation_energy_eV": {"HSE06": 4.68, "LAK": 4.97, "r²SCAN": 4.6}, "inferred_charge_state": {"HSE06": "+1", "LAK": "+1", "r²SCAN": "+1"}, "electron_barrier_of_the_clean_interface_eV": {"HSE06": 2.16, "LAK": 2.04, "r²SCAN": 1.93}, "agreement_of_the_functionals": {"formation_energy": "the same sign in all, with a spread of 0.37 eV, or 8% of its mean size"}, "relaxed_structure": {"HSE06": {"bonds_angstrom": {"Cl305": {"Hf181": 2.39, "Hf205": 2.43, "Hf201": 2.53}}, "largest_move_of_a_host_atom_angstrom": {"within 5 Å": 0.36, "beyond": 0.13}, "near_atoms_angstrom": {"Cl305": [0.0, 0.0, 0.0], "Hf181": [-1.28, 1.61, -1.22], "Hf205": [-0.18, -1.66, 1.76], "Hf201": [1.69, 1.43, 1.22], "O186": [2.62, 0.29, -0.19], "O190": [1.22, -2.37, 0.09], "O191": [0.33, 2.69, 0.05], "O173": [-1.36, -0.15, -2.38], "O193": [-1.46, -2.34, 0.2], "O209": [1.48, -0.38, 2.31], "O185": [-2.77, 0.36, -0.31], "O161": [1.37, -0.26, -2.77], "Hf178": [2.43, -1.39, -1.42], "O221": [-1.13, -0.38, 3.0], "O169": [0.12, 2.36, -2.51], "O217": [0.23, 2.21, 2.68], "Hf177": [-2.9, -1.34, -1.49]}}, "r²SCAN": {"bonds_angstrom": {"Cl305": {"Hf181": 2.38, "Hf205": 2.42, "Hf201": 2.52}}, "largest_move_of_a_host_atom_angstrom": {"within 5 Å": 0.36, "beyond": 0.13}}}, "electrons": {"HSE06": {"oxide_edges_nearest_the_defect_in_the_clean_stack_eV": {"valence": -3.52, "conduction": 2.16}, "those_edges_as_the_layer_of_defects_shifts_them_eV": {"valence": -3.85, "conduction": 1.83}, "peaks_that_it_adds_in_that_gap": "none found", "bader_electrons_gained_by_the_electrode": 0.37, "bader_charges": {"Cl305": -0.69, "Hf181": 2.72, "Hf205": 2.69, "Hf201": 2.74}, "their_changes_from_the_clean_stack": {"Hf181": -0.05, "Hf205": -0.08, "Hf201": -0.03}, "spin_on_the_near_atoms_muB": 0.0, "shift_of_the_oxide's_bands_eV_by_distance_from_that_interface": {"4 Å": -0.17, "7 Å": -0.31, "11 Å": -0.34, "15 Å": -0.27, "18 Å": -0.16}}, "LAK": {"oxide_edges_nearest_the_defect_in_the_clean_stack_eV": {"valence": -2.76, "conduction": 2.04}, "those_edges_as_the_layer_of_defects_shifts_them_eV": {"valence": -3.07, "conduction": 1.73}, "peaks_that_it_adds_in_that_gap": "none found", "bader_electrons_gained_by_the_electrode": 0.36, "bader_charges": {"Cl305": -0.71, "Hf181": 2.73, "Hf205": 2.71, "Hf201": 2.75}, "their_changes_from_the_clean_stack": {"Hf181": -0.05, "Hf205": -0.07, "Hf201": -0.03}, "spin_on_the_near_atoms_muB": 0.0, "shift_of_the_oxide's_bands_eV_by_distance_from_that_interface": {"4 Å": -0.15, "7 Å": -0.28, "11 Å": -0.32, "15 Å": -0.25, "18 Å": -0.14}}, "r²SCAN": {"oxide_edges_nearest_the_defect_in_the_clean_stack_eV": {"valence": -2.65, "conduction": 1.93}, "those_edges_as_the_layer_of_defects_shifts_them_eV": {"valence": -2.95, "conduction": 1.64}, "peaks_that_it_adds_in_that_gap": "none found", "bader_electrons_gained_by_the_electrode": 0.34, "bader_charges": {"Cl305": -0.68, "Hf181": 2.67, "Hf205": 2.65, "Hf201": 2.7}, "their_changes_from_the_clean_stack": {"Hf181": -0.05, "Hf205": -0.08, "Hf201": -0.03}, "spin_on_the_near_atoms_muB": 0.0, "shift_of_the_oxide's_bands_eV_by_distance_from_that_interface": {"4 Å": -0.15, "7 Å": -0.28, "11 Å": -0.31, "15 Å": -0.24, "18 Å": -0.14}}}, "run_times": ["search of the defect's forms with the learned potential PET-MAD (304 atoms): 178 s on 16 vCPUs (AMD EPYC).", "relaxation with r²SCAN (304 atoms): 142 s on 16 vCPUs (AMD EPYC).", "single point with r²SCAN, 4 runs (304 atoms): 328 to 2,284 s each on 32 vCPUs (AMD EPYC, AMD EPYC 9755).", "relaxation with r²SCAN, 7 runs (304 atoms): 457 to 1,867 s each on 32 vCPUs (AMD EPYC, AMD EPYC 9755, Intel Xeon).", "relaxations with a learned potential, and not DFT (304 atoms): 13 s on one shared H100.", "single point with HSE06, 2 runs (304 atoms): 528 to 545 s each on one H200.", "relaxation with HSE06 (304 atoms): 57 s on one H200.", "relaxation with HSE06 (304 atoms): 4,883 s on 60 vCPUs (Intel Xeon).", "single point with HSE06 (304 atoms): 375 s on one H100.", "single point with LAK, 2 runs (304 atoms): 719 to 2,333 s each on 32 vCPUs (AMD EPYC, AMD EPYC 9755)."]}